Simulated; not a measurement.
{"formula": "Na6MnTe4", "space_group": "P6_3mc", "property": "effective masses", "method": {"name": "r²SCAN+rVV10 without spin–orbit coupling or phonons, as the bare bands' conductivity masses, averaged over each edge's carriers at 300 K", "program": "The DFT code and BoltzTraP2 26.3.1", "known_error": "We have no test on magnets, whose masses depend strongly on the functional."}, "notes": ["A carrier's mass is the harmonic mean over directions.", "The distance to the next band is the least at one k-point, among the states within 0.1 eV of the edge.", "The masses are averaged over magnetic domains.", "Spin–orbit coupling on its heavy atoms can change the masses markedly.", "The moments are held in their order, which a real crystal may have lost at 300 K. Another order, even of nearly the same energy, can halve or double a heavy mass.", "The remaining notes are on the crystal's structure and ground state.", "Without a U, the gap in r²SCAN+rVV10 of a compound with moments on an open d shell can be several times too narrow.", "With spin–orbit coupling a gap in r²SCAN+rVV10 is usually too narrow, so it needn't be nearer the real one than the gap without.", "r²SCAN+rVV10 can choose the wrong magnetic order, or give one to a crystal that really has none."], "caution": "The crystal's structure or ground state is in some doubt; see the notes after the results.", "values": {"electron_mass_mₑ": 0.39, "electron_masses_by_direction_mₑ": {"in the ab plane": 0.41, "along c": 0.35}, "electron_density_of_states_mass_mₑ": 0.34, "effective_density_of_conduction_states_at_300_K_per_cm3": 5e+18, "distance_to_the_next_conduction_band_of_its_spin_eV": 0.19, "hole_mass_mₑ": 1.7, "hole_masses_by_direction_mₑ": {"in the ab plane": 3.1, "along c": 0.89}, "hole_density_of_states_mass_mₑ": 1.8, "effective_density_of_valence_states_at_300_K_per_cm3": 6e+19, "distance_to_the_next_valence_band_of_its_spin_eV": 0.05}, "structure": {"cell": {"a": 9.999, "c": 7.62}, "sites": [["Na", "6c", 0.1498, 0.8502, 0], ["Na", "6c", 0.4738, 0.5262, 0.3271], ["Mn", "2b", "1/3", "2/3", 0.7056], ["Te", "2b", "1/3", "2/3", 0.0644], ["Te", "6c", 0.1842, 0.8158, 0.5964]], "relaxed_in": "r²SCAN+rVV10", "starting_structure": "a measured one from the Crystallography Open Database"}, "ground_state": {"method": "r²SCAN+rVV10", "program": "dft", "energy_above_hull_meV_per_atom": 6, "magnetic_order": "antiferromagnetic"}, "notes_on_the_results": {"notes": ["The magnetic cell is twice as large as the crystal's primitive cell. That folds the bands, so the next band can be the same one, brought from another wavevector.", "The remaining notes are on the crystal's structure and ground state.", "The ground state's band edges weren't searched for again with spin–orbit coupling, so its gap with that may be too wide."]}, "run_times": {"this_property": ["r²SCAN+rVV10 single point with band energies, 8 runs (44 atoms, 48 k-points, spin-polarised): from 2.4 min (bands at 15 k-points) to 17 min (bands at 160 k-points) on 16 vCPUs (AMD EPYC), summing to 81 min.", "BoltzTraP2, band interpolation and Boltzmann transport (44 atoms, 34 bands, 364 irreducible k-points): 10 s on 4 vCPUs (Intel Xeon).", "Together these used 22 vCPU-hours."]}}